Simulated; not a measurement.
{"formula": "Sc5AgGa4", "space_group": "P4/mmm", "property": "optical response and colour of a metal", "method": {"name": "r²SCAN", "program": "dft", "known_error": "In our tests on 21 metals, its reflectance near 633 nm missed the measured one by 4 percentage points in the median, but by 19 to 28 in copper, TiN and AuAl₂, and in an earlier test by 38 in VN."}, "notes": ["The spectrum is that of independent particles, without local fields or spin–orbit coupling. The free electrons' damping isn't calculated, but taken as 0.1 eV. The transitions between bands are smeared by 0.1 eV, and their lifetimes, which would smooth peaks and dips, are left out.", "A reflectance is a flat surface's at normal incidence, and the colour is that of its mirror reflection in daylight. They and ε are means over polarisations. The film is free-standing and has that mean ε, and the sunlight is AM1.5G. The sphere is far smaller than the wavelength, and a value for a range is a mean over photon energy.", "The lowest plasmon is taken as the first energy at which ε₁ rises through zero with an ε₂ under 2, or under 5 if that zero is sharp. The strongest peak of energy loss can lie far higher. Over 8 eV ε₁ often grazes zero, so the plasmon can be many eV wide, and another zero could have counted. Its energy hasn't been tested against measurement."], "structure": {"cell": {"a": 3.351, "c": 16.838}, "sites": [["Sc", "1a", 0, 0, 0], ["Sc", "2g", 0, 0, 0.1974], ["Sc", "2g", 0, 0, 0.3953], ["Ag", "1d", 0.5, 0.5, 0.5], ["Ga", "2h", 0.5, 0.5, 0.0986], ["Ga", "2h", 0.5, 0.5, 0.2978]], "relaxed_in": "r²SCAN", "starting_structure": "a calculated one, made by putting other elements into a structure from the Materials Project or the Crystallography Open Database and relaxing it with the learned potential PET-OMat"}, "values": {"unscreened_plasma_energy_of_free_electrons_eV": 2.89, "least_unscreened_plasma_energy_over_polarisations_eV": 1.77, "polarisation_of_plasmon_and_onset": "across c", "lowest_plasmon_eV": 13.78, "interband_onset_eV": null, "reflectance_percent": {"450 nm": 54, "550 nm": 56, "633 nm": 57, "650 nm": 57}, "permittivity_at_633_nm": {"ε1": -1.7, "ε2": 22}, "interband_ε2": {"0.5 eV": 33, "0.75 eV": 30, "1 eV": 33, "1.25 eV": 42, "1.5 eV": 35, "2 eV": 22, "3 eV": 13, "5 eV": 8.9}, "plasmonic_quality_−ε1/ε2_at_633_nm": 0.07, "colour_CIELAB": {"L*": 80, "a*": -1, "b*": 2, "C*": 2}, "sunlight_absorbed_by_an_opaque_piece_percent": 42, "daylight_through_a_10_nm_film_percent": 21, "width_of_hyperbolic_range_eV": 0.0, "absorption_of_a_small_sphere_in_water_um2_per_um3": {"400 to 700 nm": 15, "700 to 1350 nm": 3.8}, "mean_interband_ε2_from_800_to_2500_nm": 35}, "ground_state": {"method": "r²SCAN", "program": "dft", "energy_above_hull_meV_per_atom": 48, "magnetic_order": "none"}, "notes_on_the_results": {"notes": ["The free electrons' plasma energy is 2.89 eV (3.3 across c and 1.8 along c). The plasmon is given for light polarised across c, where the crystal conducts best. That polarisation's ε₁ first rises through zero at 0.52 eV, but with an ε₂ of 33 that is too damped to count as a plasmon. The lowest zero that is sharp, or has little loss, is the plasmon at 13.78 eV.", "Up to 8 eV, the mean ε₂ of the transitions between bands has local peaks of 42 at 1.3 eV and 10 at 5.7 eV. For light polarised across c, the ε₂ of the transitions between bands is already over 1 at 0.3 eV, the lowest energy that is looked at, so no onset is given. A clear window, in which it stays under 1 just above the plasmon, is looked for only where the plasmon lies under 5 eV.", "The absorption of a small sphere of it in water has no strong, clear peak between 0.5 and 5 eV, but rises to 51 μm² per μm³ by 5 eV. The sphere's plasmon needs ε₁ near −3.5 and a small ε₂.", "From 4.21 eV to 4.57 eV, ε₁ is negative for one polarisation and positive for another, and that is the widest of several such stretches. But to count as hyperbolic it has to be larger in size than ε₂ in both, and no such range is 0.05 eV wide. Within that stretch it comes nearest at 4.32 eV, where ε is −0.74 + 7.6i across c and 0.52 + 7.9i along c."]}, "run_times": {"this_property": ["r²SCAN single point with independent-particle optics (10 atoms, 324 k-points, 162-point k-mesh for the optics, 147 bands, k·p interpolation between the k-points): 72 s on 4 vCPUs (AMD EPYC)."]}}